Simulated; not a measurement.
{"property": "hyperfine couplings of a paramagnetic defect, as ESR and ENDOR would see them", "host": "bixbyite Y₂O₃", "formula": "Y2O3", "defect": "N on a site of O next to Si on a site of Y", "symbol": "N_O–Si_Y", "charge": -1, "spin_S": "1/2", "lies_on": "site 2 of Y's 2 kinds (6 O at a mean 2.28 Å in the crystal)", "method": "Every coupling is calculated by DFT, and not measured, in the plane-wave PAW program VASP 6.6.1 (a patched build), with the tensors as in Szász, Hornos, Marsman and Gali (Phys. Rev. B 88, 075202). Each is under its method's name: the screened hybrid HSE06; DD-PBE0, an unscreened hybrid with a share of 1/ε∞ = 0.267 of exact exchange (with ε∞ from r²SCAN in our DFT code); the meta-GGA r²SCAN; or the GGA PBEsol. With less exact exchange a trapped carrier tends to spread further. The cell has 160 sites, on r²SCAN's lattice from our DFT code, with the Γ point alone, a cutoff of 400 eV and the PAW files N, O, Si_GW and Y_sv. The starting structure and the spin came from an earlier search over sites, shapes and spins, in r²SCAN and HSE06 in our DFT code. HSE06 relaxed it at that spin, aiming at forces under 0.05 eV/Å. Each method was then made self-consistent at that one structure and spin, from HSE06's orbitals. The contact term includes VASP's perturbative term for the core's polarisation at N and O, which VASP finds with a GGA's potential in every method. It leaves out the frozen core's polarisation at Si and Y. The calculation is scalar-relativistic, with no spin–orbit coupling, and so has no g shift and no orbital term. It has no vibrations either. Nuclear spins, moments and abundances are from EasySpin's table, after Stone (IAEA INDC(NDS)-0658 and 0650).", "lab_check": "Couplings of a host's own d metal, or of a guest like it, with spin in its d shell are hardly checked, and may be as poor as those of other transition metals. For transition-metal guests' own nuclei, the method missed its check against 28 measured couplings: HSE06's median error in a coupling's size was 39%, with 8 within 30%. DD-PBE0's was 39%, r²SCAN's 51% and PBEsol's 48%. Even the 16 d³ and d⁵ ions of V to Fe, which have little orbital moment, were all too small in size in HSE06, by 30 to 57%. The 5 d⁷ and d⁸ ions of Co, Ni and Cu, whose orbital term is left out, were all too large, by 15 to 216%. For nuclei other than transition-metal guests' own, the method passed its check against 73 measured couplings of 45 centres: HSE06's median error in a coupling's size was 7%, with 65 within 30%. DD-PBE0's was 7%, r²SCAN's 10% and PBEsol's 19%. HSE06's median error in 16 measured quadrupole couplings' sizes was 8%, and 58 of 71 centres had the point group of their source's model. Signs weren't checked, and many of the measured values were read from abstracts or from others' tables. Another 8 measured centres have no finished calculation.", "known_error": "In tests in HSE06 on a few centres, the largest coupling of the atom with the most spin changed by up to 7% in a cell twice as large (5 centres, in SiC, AlN, Si₃N₄ and HfO₂), by up to 3% with a higher cutoff and finer grids (9 centres), and by under 1% when relaxed further (10). In the first two of those tests, weaker couplings changed by up to 11% and 6%. All of those were at the Γ point. For five more centres in smaller cells of InGaZnO₄, In₂O₃ and ZnO, three of them at a mean-value point, the higher cutoff and finer grids changed none by over 4%. In narrower gaps the spin reaches further, and the errors are larger: for Se⁺ in Si, in PBEsol, 512 sites on a mesh changed the nearest Si's coupling by about 20%, and a weaker one by over a factor of two. Each PAW file was tested on a few small radicals or free ions, against all-electron X2C in PySCF in the same functional, with the coupling's operator by our own code. Each isotope below has VASP's error in a for the worst test with s-like spin, and for the worst with pure p or d spin, whose a comes from polarisation alone, where there was such a test. Those errors are percentages of the all-electron HSE06 value, and a positive one lies on the side away from zero. With p or d spin, much of r²SCAN's and PBEsol's difference from HSE06 in a is this error in the core's treatment, so b and the atoms' spins compare the functionals more fairly. The field gradients weren't tested in that way. Quadrupole couplings of B, Zn, Ga, Ge and In may be somewhat off. Searching 61 defects again, with three times the random moves, found a lower state at 7 of their 183 stable charges (4%).", "definitions": "Couplings are for H = S·A·I, with the state's whole spin S, and include the sign of the isotope's magnetic moment. The isotropic part a is the contact term. The axial part b is half of the dipolar principal value of largest size, so an axial tensor has a + 2b along its axis and a − b across it. At g = 2, 28.0 MHz splits a line by 1 mT. Vzz is the electric field gradient's principal value of largest size, and η is |Vxx − Vyy|/|Vzz|. In the methods other than HSE06, b and Vzz are from the principal values whose axes lie nearest to HSE06's. An atom's spin is the net spin, in electrons, of all the space that is nearer to it than to any other atom, so a vacancy's is shared among its neighbours. The parts by angular momentum are those within its PAW sphere, which misses much of a diffuse orbital and can take in some of a neighbour's. Places are in Å from the defect's middle. They and the axes are in the Cartesian frame of the primitive cell below. A small v is a vacancy.", "notes": ["In the search this charge was never the lowest, at any Fermi level in the gap, so it would be seen only out of equilibrium, as after light or irradiation.", "Spin lies in the d shell of Y. Except in high-spin d⁵ and octahedral d³, the missing orbital term can change its couplings by up to a factor of three, or even their sign."], "structure_in_HSE06": {"in_words": "One Si lies 0.36 Å from a 6-fold site of Y, with 3 O at 1.69 to 1.73 Å and 1 N at 1.74 Å. One N lies 0.56 Å from a 4-fold site of O, with 1 Si at 1.74 Å, 3 Y at 2.41 to 2.47 Å and 4 O at 2.81 to 3.05 Å. Those two atoms are 1.74 Å apart.", "atoms_as_element_x_y_z_spin": ["Si 0.42 0.52 0.56 0.00", "N -0.42 -0.52 -0.56 0.00", "O -0.41 1.56 1.60 0.05", "O 1.50 -0.33 1.60 0.00", "O 1.52 1.50 -0.34 0.00", "Y 0.44 -2.32 -1.90 0.00", "Y -2.15 -1.97 0.41 0.00", "Y -2.14 0.63 -1.91 0.00", "O -1.40 -1.17 2.25 0.00", "O -1.43 2.43 -0.94 0.00", "O -0.83 -3.62 -0.48 0.00", "O -3.57 -0.44 -0.49 0.00", "Y -2.13 0.59 3.32 0.23", "Y 0.40 3.54 3.37 0.22"]}, "spin_on_all_atoms_by_element": {"HSE06": {"N": 0.0, "O": 0.38, "Si": 0.01, "Y": 0.62}, "DD-PBE0": {"N": 0.0, "O": 0.38, "Si": 0.01, "Y": 0.62}, "r²SCAN": {"N": 0.0, "O": 0.38, "Si": 0.01, "Y": 0.61}, "PBEsol": {"N": 0.0, "O": 0.39, "Si": 0.01, "Y": 0.6}}, "isotopes": {"²⁹Si": {"I": "1/2", "γ/2π_MHz/T": -8.465, "natural_abundance_percent": 4.6832, "tests_on_radicals": {"with s-like spin": {"all_electron_a_in_HSE06_MHz": -416, "VASP's_error_percent": {"HSE06": 1, "r²SCAN": -5, "PBEsol": 2}}, "with pure p spin": {"all_electron_a_in_HSE06_MHz": -145, "VASP's_error_percent": {"HSE06": 3, "r²SCAN": -15, "PBEsol": 8}}, "VASP's_error_in_b_in_HSE06_percent": -1}}, "¹⁴N": {"I": "1", "γ/2π_MHz/T": 3.078, "Q_barn": 0.02044, "natural_abundance_percent": 99.632, "tests_on_radicals": {"with s-like spin": {"all_electron_a_in_HSE06_MHz": 127, "VASP's_error_percent": {"HSE06": 2, "r²SCAN": 13, "PBEsol": 5}}, "with pure p spin": {"all_electron_a_in_HSE06_MHz": 26.2, "VASP's_error_percent": {"HSE06": 6, "r²SCAN": 67, "PBEsol": 22}}, "VASP's_error_in_b_in_HSE06_percent": 3}}, "⁸⁹Y": {"I": "1/2", "γ/2π_MHz/T": -2.095, "natural_abundance_percent": 100.0, "tests_on_radicals": {"with pure d spin": "none", "with s-like spin": {"all_electron_a_in_HSE06_MHz": -782, "VASP's_error_percent": {"HSE06": 3, "r²SCAN": 4, "PBEsol": 3}}, "VASP's_error_in_b_in_HSE06_percent": 8}}, "¹⁷O": {"I": "5/2", "γ/2π_MHz/T": -5.774, "Q_barn": -0.0256, "natural_abundance_percent": 0.038, "tests_on_radicals": {"with s-like spin": {"all_electron_a_in_HSE06_MHz": -275, "VASP's_error_percent": {"HSE06": 3, "r²SCAN": 15, "PBEsol": 6}}, "with pure p spin": {"all_electron_a_in_HSE06_MHz": -58.8, "VASP's_error_percent": {"HSE06": 5, "r²SCAN": 69, "PBEsol": 19}}, "VASP's_error_in_b_in_HSE06_percent": 2}}}, "about_the_shells": "No symmetry was imposed on the runs. The approximate point group has those of the crystal's operations that keep the nearby atoms within 0.07 Å (0.2 Å in a flexible network, if its bonds match), and the main spins and their couplings within 15%, in HSE06 or on a mesh if one was run. Spins and tensors are averaged over it, since the supercell and its k-point often have less symmetry than the defect. Where they split like nuclei by more than that, the group found is too low. A shell is the nuclei of one element that lie about as far from the defect's middle and whose principal values match within about 5% of the largest, by symmetry or by chance. Its values are their mean, and its place, neighbours and axis are those of one of them. Only the defect's own atoms, those with the most spin and the most strongly coupled are given, and none that lies nearly as close to the defect's image in the next cell. The values are for one frozen structure, whose spin can be gathered on fewer atoms than ESR finds. A real centre that hops or tunnels between like distortions shows their average, and one on another of the host's sites may differ.", "approximate_point_group": "C1", "shells": [{"nucleus": "²⁹Si", "count": 1, "role": "the defect's own", "place_Å": "0.42 0.52 0.56", "from_the_nearest_atom_with_the_most_spin_Å": 3.77, "neighbours": "3 O at 1.69 to 1.73 Å and 1 N at 1.74 Å", "spin_on_each_atom": {"HSE06": 0.005, "DD-PBE0": 0.005, "r²SCAN": 0.005, "PBEsol": 0.005}, "spin_in_its_sphere_in_HSE06": {"s": 0.002, "p": 0.002}, "isotropic_a_MHz": {"HSE06": -18.1, "DD-PBE0": -17.7, "r²SCAN": -19.1, "PBEsol": -22.7}, "axial_b_MHz": {"HSE06": -0.82, "DD-PBE0": -0.83, "r²SCAN": -0.85, "PBEsol": -0.72}, "principal_values_in_HSE06_MHz": [-19.8, -17.4, -17.2], "axis_of_b_in_HSE06": "-0.56 0.71 0.42"}, {"nucleus": "¹⁴N", "count": 1, "role": "the defect's own", "place_Å": "-0.42 -0.52 -0.56", "from_the_nearest_atom_with_the_most_spin_Å": 4.38, "neighbours": "1 Si at 1.74 Å and 3 Y at 2.41 to 2.47 Å", "spin_on_each_atom": {"HSE06": 0.001, "DD-PBE0": 0.001, "r²SCAN": 0.002, "PBEsol": 0.002}, "spin_in_its_sphere_in_HSE06": {"p": 0.001}, "isotropic_a_MHz": {"HSE06": 0.97, "DD-PBE0": 0.93, "r²SCAN": 1.11, "PBEsol": 1.86}, "core's_part_of_a_in_HSE06_MHz": -0.02, "axial_b_MHz": {"HSE06": 0.09, "DD-PBE0": 0.09, "r²SCAN": 0.09, "PBEsol": 0.07}, "principal_values_in_HSE06_MHz": [1.15, 0.9, 0.87], "axis_of_b_in_HSE06": "0.01 0.61 0.79", "quadrupole_coupling_eQVzz/h_MHz": {"HSE06": 1.33, "DD-PBE0": 1.34, "r²SCAN": 1.29, "PBEsol": 1.19}, "η_in_HSE06": 0.27}, {"nucleus": "⁸⁹Y", "count": 1, "role": "the one with the most spin in HSE06", "place_Å": "-2.13 0.59 3.32", "neighbours": "6 O at 2.19 to 2.62 Å", "spin_on_each_atom": {"HSE06": 0.232, "DD-PBE0": 0.232, "r²SCAN": 0.231, "PBEsol": 0.211}, "spin_in_its_sphere_in_HSE06": {"s": 0.017, "p": 0.036, "d": 0.099, "f": 0.002}, "isotropic_a_MHz": {"HSE06": -77.9, "DD-PBE0": -78.1, "r²SCAN": -79.6, "PBEsol": -79.0}, "axial_b_MHz": {"HSE06": -4.28, "DD-PBE0": -4.38, "r²SCAN": -4.55, "PBEsol": -3.77}, "principal_values_in_HSE06_MHz": [-86.4, -74.2, -73.0], "axis_of_b_in_HSE06": "0.56 0.79 0.23"}, {"nucleus": "⁸⁹Y", "count": 1, "place_Å": "0.40 3.54 3.37", "from_the_nearest_atom_with_the_most_spin_Å": 3.89, "neighbours": "6 O at 2.22 to 2.78 Å", "spin_on_each_atom": {"HSE06": 0.217, "DD-PBE0": 0.218, "r²SCAN": 0.214, "PBEsol": 0.194}, "spin_in_its_sphere_in_HSE06": {"s": 0.015, "p": 0.041, "d": 0.088, "f": 0.003}, "isotropic_a_MHz": {"HSE06": -67.5, "DD-PBE0": -68.0, "r²SCAN": -66.7, "PBEsol": -66.3}, "axial_b_MHz": {"HSE06": -5.24, "DD-PBE0": -5.33, "r²SCAN": -5.57, "PBEsol": -4.64}, "principal_values_in_HSE06_MHz": [-78.0, -63.2, -61.4], "axis_of_b_in_HSE06": "0.74 0.61 -0.30"}, {"nucleus": "¹⁷O", "count": 1, "place_Å": "-0.41 1.56 1.60", "from_the_nearest_atom_with_the_most_spin_Å": 2.62, "neighbours": "1 Si at 1.69 Å and 3 Y at 2.50 to 2.78 Å", "spin_on_each_atom": {"HSE06": 0.051, "DD-PBE0": 0.051, "r²SCAN": 0.048, "PBEsol": 0.045}, "spin_in_its_sphere_in_HSE06": {"s": 0.004, "p": 0.008}, "isotropic_a_MHz": {"HSE06": -33.5, "DD-PBE0": -34.0, "r²SCAN": -34.7, "PBEsol": -32.3}, "core's_part_of_a_in_HSE06_MHz": 0.79, "axial_b_MHz": {"HSE06": -2.01, "DD-PBE0": -2.08, "r²SCAN": -2.21, "PBEsol": -1.54}, "principal_values_in_HSE06_MHz": [-37.6, -31.8, -31.2], "axis_of_b_in_HSE06": "-0.12 0.13 0.98", "quadrupole_coupling_eQVzz/h_MHz": {"HSE06": -4.19, "DD-PBE0": -4.2, "r²SCAN": -4.0, "PBEsol": -3.89}, "η_in_HSE06": 0.25}, {"nucleus": "¹⁷O", "count": 1, "place_Å": "-1.19 4.50 4.71", "from_the_nearest_atom_with_the_most_spin_Å": 4.26, "neighbours": "4 Y at 2.23 to 2.30 Å", "spin_on_each_atom": {"HSE06": 0.068, "DD-PBE0": 0.069, "r²SCAN": 0.067, "PBEsol": 0.061}, "spin_in_its_sphere_in_HSE06": {"s": 0.002, "p": 0.013}, "isotropic_a_MHz": {"HSE06": -17.8, "DD-PBE0": -18.3, "r²SCAN": -19.5, "PBEsol": -15.9}, "core's_part_of_a_in_HSE06_MHz": 2.12, "axial_b_MHz": {"HSE06": -3.58, "DD-PBE0": -3.67, "r²SCAN": -3.89, "PBEsol": -3.03}, "principal_values_in_HSE06_MHz": [-25.0, -14.6, -13.8], "axis_of_b_in_HSE06": "0.10 0.99 0.09", "quadrupole_coupling_eQVzz/h_MHz": {"HSE06": -1.06, "DD-PBE0": -1.07, "r²SCAN": -1.12, "PBEsol": -1.03}, "η_in_HSE06": 0.33}, {"nucleus": "¹⁷O", "count": 1, "place_Å": "-3.35 2.09 4.72", "from_the_nearest_atom_with_the_most_spin_Å": 2.38, "neighbours": "4 Y at 2.22 to 2.38 Å", "spin_on_each_atom": {"HSE06": 0.061, "DD-PBE0": 0.062, "r²SCAN": 0.06, "PBEsol": 0.054}, "spin_in_its_sphere_in_HSE06": {"s": 0.002, "p": 0.013}, "isotropic_a_MHz": {"HSE06": -17.6, "DD-PBE0": -17.9, "r²SCAN": -19.2, "PBEsol": -16.1}, "core's_part_of_a_in_HSE06_MHz": 1.97, "axial_b_MHz": {"HSE06": -3.13, "DD-PBE0": -3.2, "r²SCAN": -3.45, "PBEsol": -2.53}, "principal_values_in_HSE06_MHz": [-23.8, -14.7, -14.2], "axis_of_b_in_HSE06": "0.94 0.26 -0.21", "quadrupole_coupling_eQVzz/h_MHz": {"HSE06": -0.96, "DD-PBE0": -0.97, "r²SCAN": -1.03, "PBEsol": -0.91}, "η_in_HSE06": 0.38}, {"nucleus": "¹⁷O", "count": 1, "place_Å": "1.66 1.99 4.34", "from_the_nearest_atom_with_the_most_spin_Å": 4.17, "neighbours": "4 Y at 2.21 to 2.30 Å", "spin_on_each_atom": {"HSE06": 0.059, "DD-PBE0": 0.059, "r²SCAN": 0.058, "PBEsol": 0.052}, "spin_in_its_sphere_in_HSE06": {"s": 0.002, "p": 0.009}, "isotropic_a_MHz": {"HSE06": -13.9, "DD-PBE0": -14.2, "r²SCAN": -15.5, "PBEsol": -12.4}, "core's_part_of_a_in_HSE06_MHz": 1.48, "axial_b_MHz": {"HSE06": -2.53, "DD-PBE0": -2.62, "r²SCAN": -2.88, "PBEsol": -2.01}, "principal_values_in_HSE06_MHz": [-18.9, -11.5, -11.1], "axis_of_b_in_HSE06": "0.99 0.05 -0.13", "quadrupole_coupling_eQVzz/h_MHz": {"HSE06": 0.79, "DD-PBE0": 0.8, "r²SCAN": 0.88, "PBEsol": 0.83}, "η_in_HSE06": 0.93}], "agreement_between_methods": {"about": "Each is against HSE06. The overlap is 1 − Σ|s − s′|/Σ(|s| + |s′|) over all atoms, and is 1 where their spins are the same. The counts and the mean are over the shells above that have a principal value of 5 MHz or more in HSE06, and the mean is of the changes' sizes, in the principal value whose axis lies nearest to that of HSE06's largest. DD-PBE0 has nearly HSE06's share of exact exchange in this host, so their agreement is little test.", "DD-PBE0": {"overlap_of_the_atoms'_spins": 1.0, "shells_with_the_same_sign_of_a": "7 of 7", "same_strongest_shell": true, "mean_change_in_the_largest_principal_value_percent": 2}, "r²SCAN": {"overlap_of_the_atoms'_spins": 0.98, "shells_with_the_same_sign_of_a": "7 of 7", "same_strongest_shell": true, "mean_change_in_the_largest_principal_value_percent": 6}, "PBEsol": {"overlap_of_the_atoms'_spins": 0.92, "shells_with_the_same_sign_of_a": "7 of 7", "same_strongest_shell": true, "mean_change_in_the_largest_principal_value_percent": 10}}, "host_crystal": {"space_group": "Ia-3", "primitive_cell_Å": ["5.3045 5.3045 5.3045", "5.3045 -5.3045 -5.3045", "-5.3045 5.3045 -5.3045"], "supercell_matrix": [[-1, 1, 0], [0, -1, 1], [1, 2, 1]], "nearest_image_Å": 15}, "run_times": ["a rough start in PBEsol or PBEsol+U, an HSE06 relaxation, and the couplings in HSE06 and then in the three other methods, in VASP (160 atoms): 9,211 s on 32 vCPUs (AMD EPYC)."]}